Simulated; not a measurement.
{"formula": "Sr2ZnBiP", "space_group": "P2_1/m", "property": "point defect", "of": {"defect": "Li on Sr's site", "site": ["Sr", "2e", 0.1946, 0.25, 0.3932]}, "method": {"name": "HSE06 supercell at one k-point, with the atoms held where r²SCAN+rVV10 left them after a search in PBEsol, and corrected for its size", "program": "VASP 6.6.1, with our DFT code for the band gap and the permittivities, and pydefect 0.10.1 for the correction"}, "notes": ["Charges from +1 to −1 were calculated, in a supercell of 50 atoms whose images lie 11.2 Å apart. There, at one mean-value k-point, away from Γ, VASP relaxed eleven defect structures with PBEsol, and then, with r²SCAN+rVV10, the best at each charge that the defect held. A relaxation stops, often at its first step in the second functional, once it is predicted to gain under 4 meV more in the first or 8 meV in the second, and that gain is counted. One that runs out of steps may have up to 50 meV left. The size correction (after Kumagai and Oba) uses a static permittivity of 13 to 20 by axis. Of two sites it is on the one that is lowest at a charge of −1, by 0.05 eV in PBEsol. Its other charges were started only there, and on another site its levels may differ.", "Only the nearest neighbours are listed, so longer bonds may be left out.", "A shallow level's depth isn't the hybrid's own, since the model takes its mass and permittivity from the study in r²SCAN.", "The remaining notes are on the crystal's structure and ground state.", "Without spin–orbit coupling, the gap in r²SCAN+rVV10 of a compound of Pb, Bi or Po can be far wider than the real one, as it is in PbTe and Bi₂Te₃.", "With spin–orbit coupling a gap in r²SCAN+rVV10 is usually too narrow, so it needn't be nearer the real one than the gap without."], "caution": "Some of these results are doubtful; see the notes after them.", "values": {"host_band_gap_eV": 0.84, "stable_charges": [0, -1], "transition_levels": [{"charges": "0/-1", "above_valence_band_eV": 0.0, "below_conduction_band_eV": 0.84, "kind": "shallow acceptor"}]}, "structure": {"cell": {"a": 7.585, "b": 4.484, "c": 9.378, "beta": 106.74}, "sites": [["Sr", "2e", 0.1946, 0.25, 0.3932], ["Sr", "2e", 0.2259, 0.25, 0.9733], ["Zn", "2e", 0.5191, 0.25, 0.74], ["Bi", "2e", 0.6938, 0.25, 0.3014], ["P", "2e", 0.8286, 0.25, 0.8235]], "relaxed_in": "r²SCAN+rVV10", "starting_structure": "a calculated one from the Alexandria database"}, "ground_state": {"method": "r²SCAN+rVV10", "program": "our DFT code", "energy_above_hull_meV_per_atom": 3, "magnetic_order": "none"}, "notes_on_the_results": {"notes": ["VASP then ran HSE06 on two of the defect's structures and on the perfect cell, with the atoms held. Those are the states that were stable in r²SCAN or might become so, and the hybrid hasn't tested any other charge. The valence-band top is the perfect cell's highest level, moved by r²SCAN's step from its k-point to the true top, and the gap of 0.8 eV is HSE06's by our DFT code. These values leave out spin–orbit coupling, which narrows the ground state's gap by 0.14 eV.", "As the Fermi level rises through the gap, the defect's charge goes from 0 to −1. (0/−1) is shallow: no deeper state of its hole was found, and a hydrogen-like model with a calculated band mass of 0.16 free-electron masses binds it by under 0.01 eV. No positive state was found to be stable in the gap.", "Counting from the valence-band top, the study from r²SCAN+rVV10's energies, in the same gap, has (0/−1) shallow, under 0.01 eV from the valence-band top by a hydrogen-like model.", "At a charge of −1, it has 2 P at 2.58 Å, 2 Zn at 3.36 Å and 1 Bi at 3.61 Å, where Sr had 2 P at 3.00 Å, 3 Zn at 3.47 to 3.59 Å and 3 Bi at 3.54 to 3.64 Å (of which 1 Zn is now 3.95 Å away and 2 Bi are now 4.04 Å away), and lies 0.6 Å off the site.", "In HSE06 some of the charge is in a band at a charge of 0, so that state is left out.", "These further numbers aren't settled. A state at a charge of 0 isn't counted, since some of the charge is in a band. If it is counted, then by HSE06's own states, at 0 and −1, (0/−1) lies 0.28 eV inside the valence band. The energy of so spread a hole depends on the cell. At its one k-point, the perfect crystal's highest filled level lies 0.49 eV below the valence-band top, and the hole gains up to 0.09 eV by exchange with itself."], "on_the_method": {"known_error": "Only two deep acceptors' levels were checked, which were 0.06 and 0.13 eV deeper than measured."}}, "run_times": {"this_property": ["Our DFT code, r²SCAN single point, 2 runs (10 atoms): 10 s (36 k-points) and 22 s (120 k-points) on 4 vCPUs (AMD EPYC).", "Our DFT code, r²SCAN single point with band energies (10 atoms, 72 k-points, bands at 134 k-points): 13 s on 16 vCPUs (AMD EPYC).", "Our DFT code, r²SCAN single point with band energies, 2 runs (10 atoms, 72 k-points): 16 s (bands at 16 k-points) and 16 s (bands at 15 k-points) on 4 vCPUs (AMD EPYC).", "Our DFT code, HSE06 single point with band energies (10 atoms, 50 k-points, bands at 1 k-point): 1.7 min on 16 vCPUs (AMD EPYC).", "Our DFT code, r²SCAN single point with band energies (10 atoms, 72 k-points, bands at 4 k-points): 19 s on 4 vCPUs (Intel Xeon).", "Our DFT code, r²SCAN DFPT Γ-point phonons, permittivity and Born charges with their ground state (10 atoms, 120 k-points, further k-points of its own for the field's response): 1.9 min on 16 vCPUs (AMD EPYC).", "pydefect, finite-size charge corrections, 11 runs: 2 s each on 4 vCPUs, summing to 22 s.", "Its runs, timed or not, include those on the perfect crystal, and the semilocal search for the defect's structures."]}}